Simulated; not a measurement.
{"formula": "K2Pt(NO2)4Cl2", "space_group": "P2_1/c", "property": "electric field gradients and quadrupole couplings", "method": {"name": "r²SCAN", "program": "dft", "known_error": "In our tests on 74 crystals, 83 quadrupole couplings of various elements lay typically 10% from the measured ones, and within 25% four times in five, though small ones can be far off."}, "notes": ["The gradients are for atoms at rest. Vzz is the tensor's principal value of largest size. A coupling is the size of eQVzz/h, for the isotope's tabulated quadrupole moment Q (Stone, IAEA, INDC(NDS)-0833, 2021). A site's number counts its element's sites in the structure's order.", "Spin–orbit coupling is left out, which can move the gradients at and beside Pt. In our tests it moved some heavy elements' by next to nothing, and Bi's in Bi₂Se₃ by over half.", "The remaining notes are on the crystal's structure and ground state.", "A real form can lie above another if it is made at high pressure or temperature. DFT can also misrank two forms, as r²SCAN puts rutile above anatase, and hcp Co above bcc.", "In our tests on compounds of Rh, Ir, Pd, Pt or Au with oxygen or a halogen, the gap in r²SCAN was typically 30 to 50% narrower than HSE06's, which may itself be too wide."], "caution": "The crystal's structure or ground state is in some doubt; see the notes after the results.", "structure": {"cell": {"a": 7.66, "b": 9.706, "c": 8.693, "beta": 117.67}, "sites": [["K", "4e", 0.3505, 0.0203, 0.7095], ["Pt", "2a", 0, 0, 0], ["N", "4e", 0.1316, -0.0022, 0.2702], ["N", "4e", 0.2006, 0.657, 0.5239], ["Cl", "4e", 0.2318, 0.1643, 0.0168], ["O", "4e", 0.0289, 0.4938, 0.843], ["O", "4e", 0.2026, 0.7412, 0.1066], ["O", "4e", 0.3116, -0.0112, 0.3515], ["O", "4e", 0.3165, 0.64, 0.4649]], "relaxed_in": "r²SCAN", "starting_structure": "a measured one from the Crystallography Open Database"}, "values": {"sites": {"K": {"Vzz_1e21_V_per_m2": -0.98, "asymmetry": 0.78, "isotope": "39K", "quadrupole_coupling_size_MHz": 1.42, "highest_NQR_line_MHz": 0.781}, "Pt": {"Vzz_1e21_V_per_m2": null}, "N1": {"Vzz_1e21_V_per_m2": -5.57, "asymmetry": 0.24, "isotope": "14N", "quadrupole_coupling_size_MHz": 2.75, "highest_NQR_line_MHz": 2.23}, "N2": {"Vzz_1e21_V_per_m2": -5.57, "asymmetry": 0.24, "isotope": "14N", "quadrupole_coupling_size_MHz": 2.75, "highest_NQR_line_MHz": 2.23}, "Cl": {"Vzz_1e21_V_per_m2": 27.8, "asymmetry": 0.06, "Vzz_axis": "towards a neighbouring Pt", "isotope": "35Cl", "quadrupole_coupling_size_MHz": 54.9, "highest_NQR_line_MHz": 27.5}, "O1": {"Vzz_1e21_V_per_m2": -20.3, "asymmetry": 0.63, "isotope": "17O", "quadrupole_coupling_size_MHz": 12.6, "highest_NQR_line_MHz": 3.54}, "O2": {"Vzz_1e21_V_per_m2": -21.0, "asymmetry": 0.58, "isotope": "17O", "quadrupole_coupling_size_MHz": 13.0, "highest_NQR_line_MHz": 3.68}, "O3": {"Vzz_1e21_V_per_m2": -20.3, "asymmetry": 0.67, "isotope": "17O", "quadrupole_coupling_size_MHz": 12.6, "highest_NQR_line_MHz": 3.51}, "O4": {"Vzz_1e21_V_per_m2": -20.5, "asymmetry": 0.66, "isotope": "17O", "quadrupole_coupling_size_MHz": 12.7, "highest_NQR_line_MHz": 3.56}}}, "ground_state": {"method": "r²SCAN", "program": "dft", "energy_above_hull_meV_per_atom": 29, "magnetic_order": "none"}, "notes_on_the_results": {"notes": ["In 10²¹ V/m², Vzz comes out as +11.7 (asymmetry 0.37) at Pt. That isn't given as a value, since it's what is left of large parts that cancel, on which our codes have disagreed.", "Among the atoms of Cl, Vzz lies along 2 different directions.", "By Löwdin's projections, Cl's p orbital along the axis of Vzz holds 1.53 electrons, and the two across it 1.97 each on average. These counts move charge from anions to cations, so they compare only between sites with like neighbours, and to about 0.03 electron. In our tests such counts followed large changes of a gradient, but not always those of about 10%.", "The remaining notes are on the crystal's structure and ground state.", "The crystal's relaxation moved far from the starting structure.", "Its cell's c ends 8% shorter than in the measured structure from which it began, which is beyond the usual error.", "Started from a learned potential's guess instead, DFT relaxes the crystal into another form, with space group P2_1/c and 16.39 Å³ per atom, which is 17 meV per atom lower.", "Another structure of this formula, one from the Materials Project in space group P2_1/c too but with its atoms arranged differently, lies 17 meV per atom below the crystal."]}, "run_times": {"this_property": ["r²SCAN single point with electric field gradients (34 atoms, 90 k-points): 21 s on 16 vCPUs (AMD EPYC).", "r²SCAN single point (34 atoms, 90 k-points): 37 s on 16 vCPUs (AMD EPYC).", "Together these used 15 vCPU-minutes."]}}